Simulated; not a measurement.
{"formula": "Ba2CuAlF9", "space_group": "P2_1", "property": "band gap and magnetic moments under pressure", "method": {"name": "r²SCAN, from cells of slightly less and more volume with the shape and atoms relaxed, at 0 K", "program": "dft", "known_error": "In our tests of r²SCAN on nine mostly stiff crystals without moments, the gap's dE/d ln V was on average 1.0 eV from the measured one and its dE/dP 7 meV per GPa, though a soft crystal's error per GPa can be many times that, and those tests say nothing of a magnet's slopes."}, "notes": ["The remaining notes are on the crystal's structure and ground state.", "r²SCAN can choose the wrong magnetic order, or give one to a crystal that really has none."], "caution": "Some of these results are doubtful; see the notes after them.", "values": {"gap_slope_with_pressure_meV_per_GPa": -19.0, "gap_slope_with_log_volume_eV": 1.11, "least_direct_gap_slope_with_log_volume_eV": 0.78, "log_moment_slope_with_log_volume": 0.0, "hydrostatic_bulk_modulus_GPa": 58.1}, "structure": {"cell": {"a": 5.392, "b": 7.313, "c": 9.203, "beta": 90.46}, "sites": [["Ba", "2a", 0.2423, 0, 0.0565], ["Ba", "2a", 0.2497, 0.2256, 0.5838], ["Cu", "2a", 0.2497, 0.5163, 0.2327], ["Al", "2a", 0.2541, 0.7053, 0.6727], ["F", "2a", 0.0059, 0.6821, 0.1732], ["F", "2a", 0.0147, 0.8877, 0.6535], ["F", "2a", 0.0136, 0.5384, 0.6737], ["F", "2a", 0.2284, 0.3593, 0.0516], ["F", "2a", 0.25, 0.6976, 0.4749], ["F", "2a", 0.2632, 0.7262, 0.8621], ["F", "2a", 0.5061, 0.3868, 0.3482], ["F", "2a", 0.5062, 0.037, 0.3288], ["F", "2a", 0.5021, 0.1779, 0.8296]], "relaxed_in": "r²SCAN", "starting_structure": "a calculated one from the Materials Project"}, "ground_state": {"method": "r²SCAN", "program": "dft", "energy_above_hull_meV_per_atom": 18, "band_gap_eV": 1.07, "magnetic_order": "ferromagnetic", "kind_of_order_is_decided_in_this_method": false}, "notes_on_the_results": {"notes": ["With 2% less and more volume (steps of 0.02 in ln V), and the shape and atoms relaxed, in the same magnetic order, the pressure changes by +1.25 and −1.08 GPa, which is a bulk modulus of 58.1 GPa. Each 1% of volume changes a by 0.32%, b by 0.30% and c by 0.39%, and the angles too.", "The r²SCAN gap changes by −19 meV when squeezed and by +25 meV when stretched, so dE/d ln V is 1.11 eV and dE/dP is −19.0 meV per GPa.", "The least direct gap changes by −12 meV when squeezed and by +19 meV when stretched, so its dE/d ln V is 0.78 eV and its dE/dP is −13.4 meV per GPa. The two sides differ, so that slope is rough.", "The integral of the spin density's size, which is 0.08 μB per atom, changes by −0.01% when squeezed and by −0.01% when stretched, so d ln m/d ln V is 0.00. The net moment doesn't change.", "Its elastic constants didn't settle whether the structure is mechanically stable, and these results are for it with its symmetry kept.", "A slope of under 1 eV in the volume is within the method's error, so even its sign is unsure.", "The remaining notes are on the crystal's structure and ground state.", "The magnetic order is undecided, since the lowest states are too close to rank with confidence.", "The gap depends on the order: in r²SCAN and on the same k-points, another state, with opposed spins and no net moment, has a gap that is 0.12 eV wider.", "Without a U, the gap in r²SCAN of a compound with moments on an open d shell can be several times too narrow."]}, "run_times": {"this_property": ["r²SCAN relaxation in a fixed cell, 9 runs (26 atoms, 112 k-points, spin-polarised): from 53 s (1 step) to 1.9 min (6 steps) on 16 vCPUs (AMD EPYC), summing to 14 min.", "r²SCAN single point with band energies, 3 runs (26 atoms, 112 k-points, bands at 37 k-points, spin-polarised): 50 to 57 s each on 16 vCPUs (AMD EPYC), summing to 2.7 min.", "Together these used 4.5 vCPU-hours."]}}